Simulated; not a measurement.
{"formula": "MgZn3Se4", "space_group": "P-43m", "property": "a dopant's or impurity's charge states, levels and formation energy", "of": {"defect": "Sc on Mg's site"}, "series": ["Guests on Mg's site in MgZn3Se4 (P-43m)", "Sc on Mg's site in different crystals"], "results": {"r²SCAN": {"method": {"name": "r²SCAN supercell at one k-point, searched from several starting structures in PBEsol, corrected for its size, and set against HSE06's band edges, with the energies of the states that are stable or nearly so from a larger supercell of 96 atoms", "program": "VASP 6.6.1 for the supercells and the alignment of the band edges, and our DFT code for the host's permittivities, gap in HSE06 and competing phases, with our own scripts for the search, the relaxations and the size correction", "known_error": "As it's run here, 16 levels of single donors were 0.12 eV from measured ones on average, or 39% of their mean depth. It gave no value for 4 more, which may be the harder ones. The tests of the method as it's run here weren't blind: the calculation, and our rules for which values count, were refined after results on those cases had been seen, though nothing was fitted to them. With earlier builds and no larger supercell, a blind test missed our pass mark on 20 donors, whose depths were 0.15 eV from measured ones on average (75% of the mean depth). Formation energies were checked only for 8 interstitial 3d metals in Si, and were 0.43 eV (16%) from measured ones on average, and mostly too low.", "formation_energies": "They are VASP's, all lowered by 0.05 eV, which is our DFT code's difference from it on single points at a charge of +1, each with its own elements. That is because VASP's PAW files here are lighter."}, "values": {"host_band_gap_in_HSE06_eV": 2.64, "stable_charges": [1, 0], "further_charges_may_be_stable": true, "transition_levels": [{"charges": "+1/0", "rests_on": "the carrier's orbital in the distorted cell without it, which avoids self-interaction", "above_valence_band_eV": 2.42, "below_conduction_band_eV": 0.22, "kind": "electron localised at the defect"}], "formation_energy_with_fermi_level_at_valence_band_top_eV": {"+1": -0.88, "0": 1.55, "-1": 4.74}, "formation_energy_with_fermi_level_in_mid_gap_eV": 0.44, "growth_for_these_energies": {"favours_the_defect": "most", "chemical_potentials_from_elements_at_0_K_eV": {"Sc": -2.4, "Mg": -1.24}, "in_equilibrium_with": ["the phases into which the crystal would decompose, in its place", "elemental Zn", "solid ZnSe from the Materials Project", "solid MgSe from the Materials Project", "solid MgSc₂Se₄ from the Materials Project"]}, "unpaired_electrons": {"+1": 0, "0": 1}, "capture_of_a_carrier": {"charge_before": 0, "captures": "hole", "zero_phonon_line_eV": 2.42, "relaxation_energy_eV": 0.28, "mean_phonon_energy_meV": 24, "huang_rhys_factor": 11.5, "classical_barrier_to_nonradiative_capture_eV": 4.09, "emission_peak_if_radiative_eV": 2.14, "emission_width_at_300_K_eV": 0.29}}, "bader_charges": {"method": "Bader's partition of r²SCAN's density in our DFT code, on VASP's structures and spins, in units of e. They are usually much smaller than formal charges.", "by_the_cell's_charge": {"+1": {"guest": 1.8, "atom_that_it_replaces": 1.64, "nearest_neighbours": [{"element": "Se", "count": 4, "mean_charge": -0.98, "in_the_perfect_crystal": -1.04}]}}}, "second_code": {"method": "Our DFT code repeated the stable states in r²SCAN as single points on VASP's structures and spins, with its own PAW files and its own energies of the elements. It then searched each for a lower electronic state, with the spin free and the atoms held. The structures, the band edges, any change in a larger supercell and any hydrogen-like estimate are taken from the first calculation, so those aren't checked. For a localised carrier only the closed shell at its structure was repeated, since its energy is taken from that.", "levels_above_valence_band": {"(+1/0)": {"VASP_eV": 2.42, "dft_eV": 2.41, "difference_as_percent_of_the_gap": -0.5}}, "formation_energy_from_the_elements_in_mid_gap": {"VASP_eV": -0.67, "dft_eV": -0.71, "difference_as_percent": -7.1}, "search_by_charge": {"+1": "It found no state more than 0.05 eV lower."}}}, "HSE06": {"method": {"name": "HSE06 supercell at one k-point, with the atoms relaxed from where r²SCAN left them after a search in PBEsol, and corrected for its size, with r²SCAN's changes of energy in a larger supercell of 96 atoms", "program": "Our DFT code, after the semilocal runs in VASP 6.6.1, with our own scripts for the search, the relaxations and the size correction", "known_error": "As it's run here, 19 levels of single donors were 0.10 eV from measured ones on average, or 32% of their mean depth. It gave no value for 1 more, which may be the harder ones. The tests of the method as it's run here weren't blind: the calculation, and our rules for which values count, were refined after results on those cases had been seen, though nothing was fitted to them. With an earlier build of VASP, no larger supercell and the atoms held, a blind test missed our pass mark on 20 donors, whose depths were 0.13 eV from measured ones on average (59% of the mean depth)."}, "values": {"host_band_gap_eV": 2.64, "stable_charges": [1, 0], "further_charges_may_be_stable": true, "transition_levels": [{"charges": "+1/0", "rests_on": "a hydrogen-like model with r²SCAN's band mass", "above_valence_band_eV": 2.61, "below_conduction_band_eV": 0.03, "kind": "shallow donor"}]}}, "DD-RSH-CAM": {"method": {"name": "DD-RSH-CAM supercell at one k-point, with the atoms relaxed from where r²SCAN left them after a search in PBEsol, and corrected for its size, with r²SCAN's changes of energy in a larger supercell of 96 atoms", "program": "Our DFT code, after the semilocal runs in VASP 6.6.1, with our own scripts for the search, the relaxations and the size correction", "known_error": "As it's run here, 20 levels of single donors were 0.15 eV from measured ones on average, or 50% of their mean depth, and mostly too deep. The tests of the method as it's run here weren't blind: the calculation, and our rules for which values count, were refined after results on those cases had been seen, though nothing was fitted to them. With an earlier build of VASP, no larger supercell and the atoms held, a blind test missed our pass mark on 17 donors, whose depths were 0.19 eV from measured ones on average (79% of the mean depth)."}, "values": {"host_band_gap_eV": 3.37, "stable_charges": [1, 0], "further_charges_may_be_stable": true, "transition_levels": [{"charges": "+1/0", "above_valence_band_eV": 3.13, "below_conduction_band_eV": 0.24}], "capture_of_a_carrier": {"charge_before": 0, "captures": "hole", "zero_phonon_line_eV": 3.13, "relaxation_energy_eV": 0.32, "mean_phonon_energy_meV": 25, "huang_rhys_factor": 12.5, "classical_barrier_to_nonradiative_capture_eV": 6.27, "emission_peak_if_radiative_eV": 2.81, "emission_width_at_300_K_eV": 0.31}}}}, "agreement": "The functionals r²SCAN, HSE06 and DD-RSH-CAM agree that this defect can turn positive (a donor level), and that it is stable at a charge of +1 and 0. A level counts here however deep it is, and needn't dope the crystal. Further charges may be stable in each. The one level that can be compared is (+1/0): r²SCAN, HSE06 and DD-RSH-CAM put it 92%, 99% and 93% of the way up their gaps, and differ by 7% of the gap. In HSE06 it is taken as shallow, with a hydrogen-like model's depth. These results aren't independent: the hybrids start from r²SCAN's structures and spins, or from each other's, and try no other charge, and r²SCAN takes HSE06's band edges.", "formation_energy_from_the_elements_in_mid_gap": {"about": "The guest comes from its element at 0 K, and any atom that it replaces returns to its own, so no compound limits their chemical potentials. The Fermi level is in the middle of HSE06's gap, and each method has its own lowest charge there. The elements have r²SCAN's structures and magnetic orders in each method, but for weak moments and moves worth under 0.05 eV, and any change that r²SCAN found in a larger supercell is added in each. Unless it's noted otherwise, the r²SCAN and rev-vdW-DF2 values are VASP's, shifted by our DFT code's difference from it on single points in r²SCAN. The HSE06 value comes from the same code and supercells as its levels, with no dispersion forces. The rev-vdW-DF2 value comes from single points in VASP on r²SCAN's structures and spins, at each charge within 0.5 eV of the lowest in r²SCAN. HSE06's and rev-vdW-DF2's formation energies haven't been checked against measurements. HSE06's value rests on elemental Sc, and a hybrid is poorly suited to a metal with partly filled d bands.", "r²SCAN": {"program": "VASP, shifted towards our DFT code", "charge": 1, "energy_eV": -0.71}, "HSE06": {"program": "our DFT code", "charge": 1, "energy_eV": -0.82, "by_charge_with_fermi_level_at_valence_band_top_eV": {"+1": -2.14}}, "rev-vdW-DF2": {"program": "VASP, shifted towards our DFT code", "charge": 1, "energy_eV": -0.56}, "agreement": {"on_the_sign": "they agree", "spread_eV": 0.26, "spread_as_percent_of_the_mean_size": 37}}, "explaining_quantities": {"about": "These are for the first supercell, and the charges that came out stable, except those whose energy is only an estimate. Each functional relaxes from the last one's structure, and stops once it's predicted to gain under 8 meV more (16 in r²SCAN, after its first step), so distances may be a few hundredths of an Å off its own minimum, or still the last one's. One k-point can split bonds that should be equal, by as much as 6% for a soft centre in a narrow gap, and so a splitting of that size doesn't show a real distortion. A guest's move off its site may be false too. Orbitals are Kohn–Sham ones at the supercell's one k-point, which misses the band edges, and count from that functional's own valence-band top with no correction for the cell's charge, so they aren't transition levels. The nearest atoms needn't all be bonded.", "host_band_edges_on_r²SCAN's_structure_with_the_mean_potentials_aligned": {"r²SCAN": {"valence_band_top_eV": 0.0, "conduction_band_bottom_eV": 2.12}, "HSE06": {"valence_band_top_eV": -0.35, "conduction_band_bottom_eV": 2.29}}, "host_static_permittivity_in_r²SCAN_principal_values": [8.8, 8.8, 8.8], "r²SCAN": {"moments_and_shares": "within VASP's atomic spheres", "nearest_atoms_of_the_replaced_atom_Å": {"Se": [2.54, 2.54, 2.54, 2.54]}, "by_charge": {"+1": {"nearest_atoms_Å": {"Se": [2.59, 2.59, 2.59, 2.59]}, "guest_off_its_site_Å": 0.01, "largest_move_of_a_host_atom_Å": 0.07, "the_cell's_moment_μB": 0, "highest_filled_orbital": {"eV": -0.48, "percent_on_the_guest": 0}, "lowest_empty_orbital": {"eV": 2.47, "percent_on_the_guest": 86}}, "0": {"nearest_atoms_Å": {"Se": [2.63, 2.63, 2.63, 2.63]}, "guest_off_its_site_Å": 0.01, "largest_move_of_a_host_atom_Å": 0.09, "percent_of_the_trapped_carrier_on_the_guest": 88}}}, "HSE06": {"moments_and_shares": "Hirshfeld's and Voronoi's, in our DFT code", "nearest_atoms_of_the_replaced_atom_Å": {"Se": [2.54, 2.54, 2.54, 2.54]}, "by_charge": {"+1": {"nearest_atoms_Å": {"Se": [2.57, 2.57, 2.57, 2.57]}, "guest_off_its_site_Å": 0.01, "largest_move_of_a_host_atom_Å": 0.06, "the_cell's_moment_μB": 0, "highest_filled_orbital": {"eV": -0.52, "percent_on_the_guest": 0}, "lowest_empty_orbital": {"eV": 3.27, "percent_on_the_guest": 68}}}}, "DD-RSH-CAM": {"moments_and_shares": "Hirshfeld's and Voronoi's, in our DFT code", "nearest_atoms_of_the_replaced_atom_Å": {"Se": [2.53, 2.53, 2.53, 2.53]}, "by_charge": {"+1": {"nearest_atoms_Å": {"Se": [2.56, 2.56, 2.56, 2.56]}, "guest_off_its_site_Å": 0.01, "largest_move_of_a_host_atom_Å": 0.06, "the_cell's_moment_μB": 0, "highest_filled_orbital": {"eV": -0.51, "percent_on_the_guest": 0}, "lowest_empty_orbital": {"eV": 4.11, "percent_on_the_guest": 62}}, "0": {"nearest_atoms_Å": {"Se": [2.62, 2.62, 2.63, 2.63]}, "guest_off_its_site_Å": 0.01, "largest_move_of_a_host_atom_Å": 0.1, "the_cell's_moment_μB": 1, "moment_on_the_guest_μB": 0.78, "highest_filled_orbital": {"eV": 2.58, "percent_on_the_guest": 75}, "lowest_empty_orbital": {"eV": 4.84, "percent_on_the_guest": 10}}}}}, "structure": {"host": {"relaxed_in": "r²SCAN", "relaxed_by": "our DFT code", "cell": {"a": 5.738}, "sites": [["Mg", "1a", 0, 0, 0], ["Zn", "3c", 0, 0.5, 0.5], ["Se", "4e", 0.2562, 0.2562, 0.2562]], "starting_structure": "an ordered model of a disordered alloy, made by putting other elements into a structure from the Materials Project or the Crystallography Open Database and relaxing it with the learned potential PET-OMat"}, "defect_in_r²SCAN": {"supercell_vectors_Å": [[-5.738, -5.738, 5.738], [-5.738, 5.738, 5.738], [-5.738, 0.0, -11.475]], "the_16_nearest_atoms_from_the_guest_by_charge_Å": {"+1": [["Se", 1.5, 1.49, 1.49], ["Se", -1.49, -1.5, 1.49], ["Se", -1.49, 1.5, -1.5], ["Se", 1.5, -1.49, -1.5], ["Zn", -2.9, -2.89, -0.05], ["Zn", 2.9, -2.9, 0.04], ["Zn", -0.03, 2.9, 2.9], ["Zn", 0.04, -2.9, 2.9], ["Zn", -2.9, 0.03, 2.9], ["Zn", -0.04, -2.9, -2.91], ["Zn", -2.91, 2.9, 0.02], ["Zn", 0.03, 2.9, -2.92], ["Zn", 2.92, -0.04, 2.9], ["Zn", 2.92, 2.9, -0.03], ["Zn", -2.91, -0.04, -2.91], ["Zn", 2.91, 0.03, -2.91]], "0": [["Se", -1.51, 1.53, -1.51], ["Se", 1.51, -1.54, -1.5], ["Se", -1.51, -1.54, 1.51], ["Se", 1.52, 1.53, 1.51], ["Zn", 2.87, -0.01, -2.86], ["Zn", -2.87, -0.01, -2.87], ["Zn", -2.87, -0.01, 2.88], ["Zn", 2.88, -0.01, 2.88], ["Zn", 0.01, 2.89, -2.89], ["Zn", 0.0, 2.89, 2.89], ["Zn", -2.89, 2.89, 0.0], ["Zn", 0.0, -2.9, -2.89], ["Zn", -2.89, -2.9, 0.0], ["Zn", 0.0, -2.89, 2.9], ["Zn", 2.9, 2.89, 0.01], ["Zn", 2.9, -2.9, 0.0]]}}}, "notes": {"on all the methods": ["Charges from +1 to −3 were calculated, in a supercell of 48 atoms whose images lie 9.9 Å apart. There, at one mean-value k-point, away from Γ, VASP relaxed 36 defect structures with PBEsol, and then, with r²SCAN, the best at each charge that the defect held. A relaxation stops, often at its first step in the second functional, once it is predicted to gain under 4 meV more in the first or 8 meV in the second (16 after its first step), and that gain is counted. One that runs out of steps may have up to 50 meV left. The size correction (after Kumagai and Oba) uses a static permittivity of 8.8. Of the structures in PBEsol, 8 began from random distortions, at charges of +1 and 0. Where PBEsol left other forms near the best there, the lowest few were relaxed in r²SCAN too. Last, four in PBEsol began from the best structure of a nearby charge. That stage found no clearly lower state that is counted.", "Only the nearest neighbours are listed, so longer bonds may be left out.", "Every value leaves out spin–orbit coupling, which in r²SCAN narrows the host's gap by 0.12 eV (6%).", "The host was relaxed with its symmetry kept. On a coarser k-mesh that both codes took, VASP's gap with the supercell's PAW files differs from our DFT code's in HSE06 by −0.017 eV (−0.7%), and in DD-RSH-CAM by −0.040 eV (−1.2%).", "DD-RSH-CAM's share of exact exchange comes from the electronic permittivity in r²SCAN, and wasn't made self-consistent. Fitted to the screening in the random-phase approximation on r²SCAN's bands, its inverse range is 1.21 Å⁻¹.", "The search can still miss a lower structure. In 91 settled defects of a random sample, twelve further random starting structures at each charge that they held lowered the least energy at some Fermi level by over 0.1 eV in 11, in r²SCAN's first supercell. The median of those falls was 0.4 eV (17% of the gap), and the largest 1.9 eV. Counting unstable charges too, 27 of 424 states fell by over 0.1 eV. This record's values include no such further random structures.", "To scale any error here, 0.1 eV is 3.8% of this crystal's gap in HSE06. The tests and other runs of ours that the methods' notes cite mostly used earlier builds of the programs."], "on r²SCAN": ["Aligned by the mean electrostatic potential, HSE06's valence-band top lies 0.35 eV below r²SCAN's, and its conduction-band bottom 0.17 eV above r²SCAN's, whose gap is 2.12 eV with the supercell's settings. Unless it is said below, a deep level stays put while those edges move, so its depth changes by that edge's shift.", "With r²SCAN, VASP also relaxed the states that are stable or nearly so in a larger supercell, of 96 atoms whose images lie 14.1 Å apart, and corrected them likewise. That changed their energies by −0.02 eV at +1 and −0.02 eV at 0 with the electron trapped. The results include those changes, while the structures and the relaxation that follows a capture are the first cell's. Any other charge takes the change of the nearest one that was repeated without a trapped carrier. Counting from the valence-band top, the first cell alone gave (+1/0) at 2.42 eV.", "At the level (+1/0) the electron is localised on a single Sc (one with 4 Se neighbours). Its energy is taken from the orbital that it fills, in the distorted cell with that orbital empty, since r²SCAN would spread it out, and moves with the conduction-band bottom from r²SCAN to HSE06. It isn't known whether the defect can turn negative, since no starting structure put a second electron into the first one's distortion.", "At a charge of +1, it has 4 Se at 2.59 Å, where Mg had 4 Se at 2.55 Å. At a charge of 0 the defect has the localised electron. 88% of its orbital is on one Sc. The Sc's 4 bonds to Se, of 2.59 Å, lengthen by 0.04 Å.", "At a charge of −1 it or the atoms near it can rearrange, but the best such structure that was found misses being stable by 0.56 eV where it comes nearest: it has 4 Se at 2.60 to 2.76 Å and 2 Zn at 2.89 to 2.92 Å, where Mg had 4 Se at 2.55 Å, and lies 0.4 Å off the site, and 2 Zn atoms have moved 1.0 Å towards the defect's site.", "These energies put the crystal 14 meV per atom above its competing phases of other formulas, which is within the functional's error, so it is taken as level with them, which narrows the chemical potentials' range or fixes them.", "At a charge of 0 the defect can capture a hole from the valence-band top, which frees 2.42 eV. The atoms then move, by 1.8 amu^½ Å in mass-weighted distance, and give 0.28 eV to phonons, so the emission peaks at 2.14 eV. Of that relaxation, 0.12 eV is the correction for the cell's size, mostly for the ions' polarisation beyond it. The motion and its forces are only those within the cell. By the forces that set off that motion, the phonons' mean energy is 24 meV, and so the Huang–Rhys factor is 12. That makes the band 0.19 eV wide at half its height in the cold, and 0.29 eV at 300 K. The two states' parabolas cross 4.1 eV up, which is the classical barrier to capture without light. Any error in HSE06's gap passes into these energies. Stiff modes rule the phonons' mean energy, so the Huang–Rhys factor is a lower bound. In our tests of an earlier version of this method in GaN, emission peaks were 0.15 to 0.9 eV too low, or 4 to 26% of its gap.", "Where Sc has a partly filled d or f shell, its levels are less sure, since r²SCAN misplaces such a shell.", "With the Fermi level at the valence-band top, the formation energy is 8.38 eV at a charge of −2 and 12.45 eV at −3. By these runs those charges are never stable, and in a larger cell the defect may not keep them.", "With the Fermi level less than 0.88 eV above the valence-band top its energy is below zero, so it would form until it had pushed the Fermi level back.", "HSE06 often makes so wide a gap too narrow, by a few tenths of an eV or, in the widest, by over 2 eV, so levels may lie further from one edge or both than is given, and one just inside the true gap may be missed. The edges' error also passes into the formation energies of charged states, and of those with a shallow or localised carrier.", "The chemical potentials rest on energies at 0 K in r²SCAN, by our DFT code, of the elements, the host and any competing phases, each relaxed within its symmetry and searched for lower magnetic states in small cells. Those phases were picked from lists of known and predicted crystals by earlier calculations and learned potentials' estimates, so one may have been missed. Unmeasured cells that seem to be only the host with a little of the guest weren't counted."], "on HSE06": ["Our DFT code then relaxed the perfect cell and six of the defect's structures in HSE06, on the same lattice. The perfect cell's atoms hardly moved. The valence-band top and the gap of 2.64 eV are HSE06's by our DFT code for the crystal's own cell, whose atoms were relaxed likewise, but on a k-mesh and with its symmetry kept. That hardly changed the gap.", "At each structure's end our DFT code searched for a lower electronic state, with the net spin free. The atoms were held in that search, so it can miss a state that is lower only once they have moved. For the states that count it found none more than 0.03 eV lower.", "With r²SCAN, VASP also relaxed the states that are stable or nearly so in a larger supercell, of 96 atoms whose images lie 14.1 Å apart, and corrected them likewise. That changed their energies by −0.02 eV at +1 and −0.02 eV at 0. HSE06 wasn't run in that cell, and its energies at those charges are given the same changes. Any other charge takes the change of the nearest one that was repeated without a trapped carrier. Where its own electron is spread and not trapped, that state takes the change of the one without it.", "As the Fermi level rises through the gap, the defect's charge goes from +1 to 0. (+1/0) is shallow: no deeper state of its electron was found, and a hydrogen-like model with a calculated band mass of 0.16 free-electron masses binds it by roughly 0.028 eV. No negative state was found to be stable in the gap (but no starting structure put a second electron into the first one's distortion).", "Counting from the valence-band top, the study from r²SCAN's energies, in the same gap, has (+1/0) at 2.42 eV. That study's energy at a charge of 0 isn't plain r²SCAN's, whose self-interaction tends to spread a carrier. The trapped electron's energy is taken from its orbital, as calculated in the same structure without that carrier.", "At a charge of +1, it has 4 Se at 2.57 Å, where Mg had 4 Se at 2.55 Å.", "At a charge of −1 it can rearrange, but the best such structure that was found misses being stable by 0.54 eV where it comes nearest: it has 4 Se at 2.58 to 2.73 Å and 2 Zn at 2.89 to 2.92 Å, where Mg had 4 Se at 2.55 Å, and lies 0.4 Å off the site, and 2 Zn atoms have moved 1.0 Å towards the defect's site.", "The defect's own relaxation in HSE06 gained 0.02 eV at +1, 0.01 eV at 0, 0.02 eV at −1, 0.03 eV at −2 and 0.02 eV at −3.", "Where Sc has a partly filled d or f shell, its levels are less sure, since its starting structures and spins come from semilocal functionals, and a hybrid too can misplace such a shell.", "A shallow level's depth isn't the hybrid's own, since the model takes the mass and permittivity that the study in r²SCAN used. HSE06 often makes so wide a gap too narrow, by a few tenths of an eV or, in the widest, by over 2 eV, so levels may lie further from one edge or both than is given, and one just inside the true gap may be missed."], "on DD-RSH-CAM": ["Our DFT code then relaxed the perfect cell and six of the defect's structures in DD-RSH-CAM, on the same lattice. The perfect cell's atoms moved by up to 0.02 Å, which gained 0.03 eV, and the defect's structures were given the same moves beforehand. The valence-band top and the gap of 3.37 eV are DD-RSH-CAM's by our DFT code for the crystal's own cell, whose atoms were relaxed likewise, but on a k-mesh and with its symmetry kept. That widened the gap by 0.01 eV. DD-RSH-CAM's share of exact exchange falls from 100% at short range to 17% at long range, which is the inverse of the crystal's electronic permittivity, and is half way between at 0.4 Å.", "At each structure's end our DFT code searched for a lower electronic state, with the net spin free. The atoms were held in that search, so it can miss a state that is lower only once they have moved. For the states that count it found none more than 0.03 eV lower.", "With r²SCAN, VASP also relaxed the states that are stable or nearly so in a larger supercell, of 96 atoms whose images lie 14.1 Å apart, and corrected them likewise. That changed their energies by −0.02 eV at +1 and −0.02 eV at 0. DD-RSH-CAM wasn't run in that cell, and its energies at those charges are given the same changes. Any other charge takes the change of the nearest one that was repeated without a trapped carrier. Where its own electron is spread and not trapped, that state takes the change of the one without it.", "As the Fermi level rises through the gap, the defect's charge goes from +1 to 0. (+1/0) lies 3.13 eV above the valence-band top and 0.24 eV below the conduction-band bottom. No negative state was found to be stable in the gap (but no starting structure put a second electron into the first one's distortion).", "Counting from the valence-band top, the study from r²SCAN's energies, in HSE06's gap of 2.6 eV, has (+1/0) at 2.42 eV. That puts (+1/0) 0.22 eV below HSE06's conduction-band bottom. That study's energy at a charge of 0 isn't plain r²SCAN's, whose self-interaction tends to spread a carrier. The trapped electron's energy is taken from its orbital, as calculated in the same structure without that carrier.", "At a charge of +1, it has 4 Se at 2.56 Å, where Mg had 4 Se at 2.53 Å. At a charge of 0, with one unpaired electron and 78% of the atoms' spin on one Sc, it has 4 Se at 2.62 Å, where Mg had 4 Se at 2.53 Å.", "At a charge of −1 it can rearrange, but the best such structure that was found misses being stable by 0.28 eV where it comes nearest: it has 4 Se at 2.57 to 2.72 Å and 2 Zn at 2.92 to 2.95 Å, where Mg had 4 Se at 2.53 Å, and lies 0.4 Å off the site, and 2 Zn atoms have moved 0.9 to 1.0 Å towards the defect's site.", "The defect's own relaxation in DD-RSH-CAM gained 0.01 eV at +1, 0.01 eV at 0, 0.05 eV at −1, 0.06 eV at −2 and 0.06 eV at −3.", "At a charge of 0 the defect can capture a hole from the valence-band top, which frees 3.13 eV. The atoms then move, by 2.1 amu^½ Å in mass-weighted distance, and give 0.32 eV to phonons, so the emission peaks at 2.81 eV. Of that relaxation, 0.12 eV is the correction for the cell's size, mostly for the ions' polarisation beyond it. The motion and its forces are only those within the cell. By the forces that set off that motion, the phonons' mean energy is 25 meV, and so the Huang–Rhys factor is 13. That makes the band 0.21 eV wide at half its height in the cold, and 0.31 eV at 300 K. The two states' parabolas cross 6.3 eV up, which is the classical barrier to capture without light. Any error in DD-RSH-CAM's gap passes into these energies. Stiff modes rule the phonons' mean energy, so the Huang–Rhys factor is a lower bound. This hybrid's light, as it's calculated here, wasn't checked against measurement.", "Where Sc has a partly filled d or f shell, its levels are less sure, since its starting structures and spins come from semilocal functionals, and a hybrid too can misplace such a shell."]}, "run_times": ["HSE06 single point, with a search for lower states, in our DFT code (48 atoms): 113 s on 8 vCPUs (AMD EPYC).", "HSE06 relaxation, with a search for lower states, in our DFT code, 7 runs (48 atoms): 54 to 519 s each on 8 vCPUs (AMD EPYC, Intel Xeon).", "HSE06 band edges of the host in our DFT code (8 atoms): 8 s on 16 vCPUs (AMD EPYC).", "HSE06 relaxation of the host's own cell in our DFT code (8 atoms): 14 s on 8 vCPUs (AMD EPYC).", "HSE06 band edges of the host in our DFT code (8 atoms): 13 s on 8 vCPUs (AMD EPYC).", "DD-RSH-CAM single point, with a search for lower states, in our DFT code, 2 runs (48 atoms): 66 to 151 s each on 8 vCPUs (AMD EPYC).", "DD-RSH-CAM relaxation, with a search for lower states, in our DFT code, 7 runs (48 atoms): 108 to 1,770 s each on 8 vCPUs (AMD EPYC, Intel Xeon).", "DD-RSH-CAM band edges of the host in our DFT code (8 atoms): 13 s on 16 vCPUs (AMD EPYC).", "DD-RSH-CAM relaxation of the host's own cell in our DFT code (8 atoms): 32 s on 8 vCPUs (Intel Xeon).", "DD-RSH-CAM band edges of the host in our DFT code (8 atoms): 18 s on 8 vCPUs (Intel Xeon).", "HSE06 single point of a reference in our DFT code, 2 runs (2 atoms): 17 to 18 s each on 8 vCPUs (AMD EPYC).", "r²SCAN single point, with a search for lower states, in our DFT code, 3 runs (48 atoms): 35 to 267 s each on 8 vCPUs (AMD EPYC, Intel Xeon).", "r²SCAN single point of a reference in our DFT code, 2 runs (2 atoms): 3 to 13 s each on 8 vCPUs (AMD EPYC)."]}